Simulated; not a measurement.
{"formula": "Ag4ZrSe4", "space_group": "I-42m", "property": "shifts of the vibrations at Γ with pressure", "method": {"name": "harmonic modes at Γ, from force constants by displacements in r²SCAN+rVV10, in cells with 2% less and more volume, with the shape and atoms relaxed", "program": "The DFT code, with our own scripts for the modes and their slopes", "known_error": "In our tests on 14 insulators without moments, half of 62 measured slopes, all under 10 cm⁻¹ per GPa, were met within 0.4, and nine in ten within 1.1."}, "notes": ["A Grüneisen parameter is −d ln ν/d ln V, and a slope is that times the frequency over the bulk modulus, both at zero pressure and 0 K.", "Under 50 cm⁻¹ neither a Grüneisen parameter nor a slope counts as a value, since a small error in the forces can change them much.", "In our tests, two codes' Grüneisen parameters differed by up to 0.15 for lines above 170 cm⁻¹, and mostly by up to 0.4 for those from 90 to 150, and none under 90 was compared. For a line near 90 cm⁻¹ that pressure softens fast, they were −5.9 and −4.4.", "Polar modes are taken at their transverse frequencies.", "Wavevectors q are in the reciprocal axes of the conventional cell.", "The remaining notes are on the crystal's structure and ground state.", "r²SCAN+rVV10 puts Cu's and Ag's filled d levels too high, so such a compound's gap is typically 0.6 to 1.1 eV too narrow, and can close."], "caution": "Some of these results are doubtful; see the notes after them.", "values": {"highest_mode_slope_cm-1_per_GPa": 6.1, "highest_mode_gruneisen_parameter": 1.11, "least_gruneisen_parameter_of_modes_from_50_cm-1": 0.4, "modes": [{"frequency_cm-1": 19, "symmetry": "E", "allowed_in": "Raman and infrared", "gruneisen_parameter": null, "slope_cm-1_per_GPa": null, "kinetic_energy_and_motion": "Ag 73%, Se 27%"}, {"frequency_cm-1": 32, "symmetry": "A2", "allowed_in": "neither Raman nor infrared", "gruneisen_parameter": null, "slope_cm-1_per_GPa": null, "kinetic_energy_and_motion": "Ag 77%, Se 23%"}, {"frequency_cm-1": 67, "symmetry": "A1", "allowed_in": "Raman", "gruneisen_parameter": 0.4, "slope_cm-1_per_GPa": 0.6, "kinetic_energy_and_motion": "Ag 85%"}, {"frequency_cm-1": 72, "symmetry": "E", "allowed_in": "Raman and infrared", "gruneisen_parameter": 3.0, "slope_cm-1_per_GPa": 4.4, "kinetic_energy_and_motion": "Ag 86%"}, {"frequency_cm-1": 85, "symmetry": "B2", "allowed_in": "Raman and infrared", "gruneisen_parameter": 1.2, "slope_cm-1_per_GPa": 2.1, "kinetic_energy_and_motion": "Ag 91%"}, {"frequency_cm-1": 91, "symmetry": "E", "allowed_in": "Raman and infrared", "gruneisen_parameter": 1.3, "slope_cm-1_per_GPa": 2.4, "kinetic_energy_and_motion": "Ag 88%"}, {"frequency_cm-1": 118, "symmetry": "B2", "allowed_in": "Raman and infrared", "gruneisen_parameter": 2.3, "slope_cm-1_per_GPa": 5.5, "kinetic_energy_and_motion": "Ag 47%, Se 31%, Zr 22%; stretches Ag–Se"}, {"frequency_cm-1": 127, "symmetry": "E", "allowed_in": "Raman and infrared", "gruneisen_parameter": 3.0, "slope_cm-1_per_GPa": 7.8, "kinetic_energy_and_motion": "Ag 46%, Se 31%, Zr 24%"}, {"frequency_cm-1": 145, "symmetry": "E", "allowed_in": "Raman and infrared", "gruneisen_parameter": 1.7, "slope_cm-1_per_GPa": 5.0, "kinetic_energy_and_motion": "Se 72%, Ag 28%; stretches Ag–Se"}, {"frequency_cm-1": 146, "symmetry": "B1", "allowed_in": "Raman", "gruneisen_parameter": 0.8, "slope_cm-1_per_GPa": 2.4, "kinetic_energy_and_motion": "Se 100%"}, {"frequency_cm-1": 148, "symmetry": "A2", "allowed_in": "neither Raman nor infrared", "gruneisen_parameter": 1.5, "slope_cm-1_per_GPa": 4.5, "kinetic_energy_and_motion": "Se 77%, Ag 23%; stretches Ag–Se"}, {"frequency_cm-1": 149, "symmetry": "B2", "allowed_in": "Raman and infrared", "gruneisen_parameter": 1.0, "slope_cm-1_per_GPa": 3.0, "kinetic_energy_and_motion": "Se 82%; stretches Ag–Se"}, {"frequency_cm-1": 153, "symmetry": "A1", "allowed_in": "Raman", "gruneisen_parameter": 1.2, "slope_cm-1_per_GPa": 3.6, "kinetic_energy_and_motion": "Se 87%; stretches Ag–Se"}, {"frequency_cm-1": 156, "symmetry": "E", "allowed_in": "Raman and infrared", "gruneisen_parameter": 1.2, "slope_cm-1_per_GPa": 3.7, "kinetic_energy_and_motion": "Se 68%, Ag 25%; stretches Ag–Se"}, {"frequency_cm-1": 233, "symmetry": "A1", "allowed_in": "Raman", "gruneisen_parameter": 1.3, "slope_cm-1_per_GPa": 6.1, "kinetic_energy_and_motion": "Se 98%; stretches Ag–Se and Zr–Se"}, {"frequency_cm-1": 266, "symmetry": "B2", "allowed_in": "Raman and infrared", "gruneisen_parameter": 1.04, "slope_cm-1_per_GPa": 5.6, "kinetic_energy_and_motion": "Zr 51%, Se 48%; stretches Zr–Se"}, {"frequency_cm-1": 269, "symmetry": "E", "allowed_in": "Raman and infrared", "gruneisen_parameter": 1.11, "slope_cm-1_per_GPa": 6.1, "kinetic_energy_and_motion": "Zr 50%, Se 47%; stretches Zr–Se"}], "bulk_modulus_GPa": 49, "percent_change_of_axes_for_1_percent_of_volume": {"a": 0.23, "c": 0.54}}, "structure": {"cell": {"a": 6.235, "c": 11.824}, "sites": [["Ag", "4c", 0, 0.5, 0], ["Ag", "4e", 0, 0, 0.2642], ["Zr", "2a", 0, 0, 0], ["Se", "8i", 0.2375, 0.2375, 0.1251]], "relaxed_in": "r²SCAN+rVV10", "starting_structure": "a calculated one from the Alexandria database"}, "ground_state": {"method": "r²SCAN+rVV10", "program": "dft", "energy_above_hull_meV_per_atom": 80, "magnetic_order": "none"}, "notes_on_the_results": {"notes": ["The lowest frequency is too near zero to tell whether the crystal would distort, since for such a vibration a real one under 20 cm⁻¹ can't be told from an imaginary one.", "Its harmonic spectrum, by frozen waves, has a mode of 11i cm⁻¹ at q = (1/2, 1/2, 0), so the crystal may distort at 0 K, and all of this is for the undistorted structure."]}, "run_times": {"this_property": ["r²SCAN+rVV10 relaxation in a fixed cell, 7 runs (9 atoms, 200 k-points): from 11 s (2 steps) to 15 s (3 steps) on 16 vCPUs (AMD EPYC), summing to 91 s.", "r²SCAN+rVV10 finite-difference Γ-point phonons with their ground state, 3 runs (9 atoms, 75 k-points): 24 to 86 s each on 16 vCPUs, summing to 2.8 min.", "Together these used 69 vCPU-minutes."]}}